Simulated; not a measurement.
{"formula": "LaB4", "space_group": "P4/mbm", "property": "relaxed structure and ground state", "method": {"name": "B3LYP", "program": "dft", "in_general": "The crystal is relaxed with density functional theory in a plane-wave PAW code, using B3LYP, a hybrid functional that was fitted to molecules, with a fifth of exact exchange, with spin. DFT starts from a learned potential's guess (PET-MAD or PET-OMat) where that lies near the starting structure, and from the starting structure too where the guess goes far. A few collinear magnetic orders are tried wherever a moment survives, and the relaxation keeps the starting symmetry unless such an order lowers it. All this is at 0 K, for perfectly ordered crystals, without zero-point energy, spin–orbit coupling, a Hubbard U or long-range dispersion forces. Here r²SCAN relaxes each crystal first and searches its magnetic orders. B3LYP then relaxes it again on a coarser k-mesh, and its energy is corrected to the usual mesh by the change that r²SCAN shows between the two. In HSE06, where we tested it, that leaves an error of about 2 meV per atom in an insulator, and up to 20 in a metal. Where both functionals give a crystal no moments and a gap of over 0.15 eV, and r²SCAN shows that the coarser mesh displaces its structure, that is corrected in the same way."}, "notes": ["B3LYP began from r²SCAN's result, and ran on a coarser k-mesh. Its energy is corrected to the usual mesh by the change that r²SCAN shows between the two, which in a metal leaves it uncertain by 5 to 20 meV per atom."], "caution": "Some of these results are doubtful; see the notes after them.", "structure": {"cell": {"a": 7.341, "c": 4.212}, "sites": [["La", "4g", 0.1817, 0.6817, 0], ["B", "4e", 0, 0, 0.208], ["B", "4h", 0.411, 0.911, 0.5], ["B", "8j", 0.0388, 0.172, 0.5]], "relaxed_in": "B3LYP", "starting_structure": "a measured one from the Crystallography Open Database", "before_relaxation": {"space_group": "P4/mbm", "cell": {"a": 7.324, "c": 4.181}, "sites": [["La", "4g", 0.1834, 0.6834, 0], ["B", "4e", 0, 0, 0.2088], ["B", "4h", 0.4116, 0.9116, 0.5], ["B", "8j", 0.0394, 0.1743, 0.5]]}}, "values": {"volume_Å3_per_atom": 11.35, "density_g_per_cm3": 5.33, "formation_energy_eV_per_atom": -0.568, "magnetic_order": "none"}, "measured": ["Measured at an unlisted temperature: a = 7.324 Å and c = 4.181 Å (Kato et al., Acta Crystallographica B, 1974; COD 2105437). The relaxed volume is 1.2% larger. In the measured cell, the relaxed fractional coordinates put every atom within 0.02 Å of its measured place."], "notes_on_the_results": {"notes": ["Relaxed LaB₄: space group P4/mbm, 20 atoms in the primitive cell, 11.35 Å³ per atom, 5.33 g/cm³", "Neighbours: La has 18 B at 2.83 to 3.18 Å and 5 La (1 at 3.77 and 4 at 3.81 Å). B1 has 5 B (1 at 1.75 and 4 at 1.79 Å) and 4 La at 2.83 Å. B2 has 3 B (2 at 1.79 and 1 at 1.85 Å) and 6 La (4 at 2.97 and 2 at 3.18 Å). B3 has 5 B (3 at 1.79 and 2 at 1.83 Å) and 4 La (2 at 2.87 and 2 at 2.94 Å).", "Formation energy: −0.568 eV per atom, from double hcp La (space group P6_3/mmc) and α-rhombohedral B (space group R-3m).", "Magnetism: no moments.", "r²SCAN had relaxed the crystal to 11.23 Å³ per atom.", "Band gap (B3LYP): not settled. The run ends with no gap, but an unscreened hybrid keeps a slight overlap of bands that its start had, so a gap of a few tenths of an eV isn't ruled out."]}, "run_times": {"this_calculation": ["r²SCAN single point, 4 runs (20 atoms): from 7 s (160 k-points, light settings) to 11 s (54 k-points, spin-polarised) on 4 vCPUs, summing to 37 s.", "r²SCAN single point, 2 runs (20 atoms, 384 k-points): 5 to 11 s each on 16 vCPUs.", "r²SCAN relaxation (20 atoms, 160 k-points, 6 steps): 6 s on 16 vCPUs (AMD EPYC).", "B3LYP relaxation (20 atoms, 54 k-points, 5 steps): 2.2 min on 16 vCPUs (AMD EPYC).", "Together these used 43 vCPU-minutes."]}}